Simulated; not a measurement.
{"material": "amorphous SiO₂/largely crystalline HfO₂ with an oxide layer of 75% Zr and 25% Sn", "family": "dipole layers between amorphous silica and largely crystalline hafnia", "design": {"dopant": "Zr", "codopant": "Sn", "share": 25}, "added_cations_1e14_per_cm2": {"Sn": 1.81, "Zr": 5.44}, "method": "Learned potentials made this structure. NEP89 quenched the two films, and PET-MAD relaxed them, and then, with every mass set to 25 u, melted the middle of the stack at 5000 K, held it at 3200 K for 4.5 ps, cooled it to 1400 K in 9 ps and then to 100 K, and relaxed it. r²SCAN at 500 eV (PAW, Γ point, dipole correction) then relaxed it for up to 12 steps, towards 0.12 eV/Å. Atoms tagged 0 stayed where the potentials put them, and those tagged 2 moved as one body. The undoped stacks' and crystalline oxides' values were calculated beforehand in the DFT code, with the same PAW files. A threshold shift is the vacuum step of a blank, which is the same stack with a layer of HfO₂, less this stack's.", "check_against_measurements": "This method missed its check: for six elements, differences between mean shifts were 0.32 V off, where 0.25 was allowed and predicting no change gives 0.44. That supports a large change's direction, and not its size. The other quantities are unchecked. No measured shift was compared for Sn. No measured shift was compared for Zr.", "limits": "There is no silicon channel, gate metal or fixed charge, and the layer was put at the interface by hand. The potentials have no explicit long-range electrostatics. PET-MAD's energies favour large dipoles more than r²SCAN's do, so it probably exaggerates differences between layers. The slab's free faces can set its gap. The melt's height is fixed by an assumed volume for each oxide, which the added thickness mostly repeats.", "note": "This is one small glass. Its step scatters from glass to glass by 0.6 to 1.2 V, depending on the layer, so only the mean of many is a prediction. A state's shares are as the DFT code divides it among the atoms, and another division would give other shares.", "zero_of_the_shifts": "The blank only adds HfO₂ to HfO₂, which should shift nothing, yet its vacuum step lies 0.26 ± 0.05 V from that of the stack with no layer, for an unknown cause. So the zero of these shifts is unsure by about that much, and those from the blank were mostly more negative than the measured ones. This layer's mean shift is negative from the blank and positive from the stack with no layer, so the calculation doesn't show which way it moves a threshold.", "threshold_shift_of_all_cells_V": {"mean": -0.15, "standard_error": 0.069, "cells": 124, "mean_from_the_stack_with_no_layer": 0.107}, "r2SCAN": {"vacuum_step_hafnia_less_silica_eV": -2.13, "slab_gap_eV": 3.877, "highest_filled_state_shares": {"Si": 0.01, "O": 0.95, "Hf": 0.02, "Zr": 0.01, "Sn": 0.01}, "lowest_empty_state_shares": {"Si": 0.01, "O": 0.53, "Hf": 0.03, "Zr": 0.12, "Sn": 0.31}, "threshold_shift_V": 0.882, "largest_force_left_eV_per_angstrom": 0.079, "dopants": {"Sn": {"effective_coordination_number": 4.4, "oxygen_bond_angstrom": 1.965, "share_of_its_oxygens_on_Si": 0.25, "share_of_its_oxygens_on_Hf": 0.38}, "Zr": {"effective_coordination_number": 5.26, "oxygen_bond_angstrom": 2.08, "share_of_its_oxygens_on_Si": 0.17, "share_of_its_oxygens_on_Hf": 0.76}}, "Si_O_Si_bridges": 43, "oxygens_on_one_Si": 10, "O_O_bonds": 0}, "structure_from_the_learned_potentials": {"cell_angstrom": [10.5, 10.5, 29.0], "elements": "Si O O O O O O Si O Si O O Si O Si Si O O O O O O O Si O Si Si Si O Si O O Si O Si O O O Si Si O O O O O O Si Si O O O O O O Si Si O O O O O Si Si O O O O Si O Si O Si Hf O O Hf O O Hf Hf Hf O O Hf O O Hf O O O O O O Hf Hf O O Hf O O O O O O O O Hf O O Hf O O Hf Hf O O Hf O O O O O O Hf O Hf O O O Hf O O O Hf Hf Hf Hf O O O O O Hf Hf O O Zr O Zr Zr O Zr O O O O Sn Sn O Zr O O O O O Zr O O", "tags": "111010101010111010011001010101100011111010010110000111001101001101000001211112221112221121212212111211121112221221221211222121111212212121212222111111111111111111111111", "positions_angstrom": [[7.142, 3.799, 11.651], [3.357, 0.987, 12.195], [9.591, 1.978, 18.639], [4.388, 4.452, 6.016], [1.368, 6.145, 11.352], [7.135, 4.186, 5.949], [0.945, 1.48, 11.206], [8.097, 5.47, 6.324], [7.407, 2.18, 11.883], [2.338, 1.19, 5.76], [6.556, 1.158, 9.746], [5.652, 2.505, 7.393], [5.449, 7.194, 9.562], [6.968, 6.615, 9.751], [0.661, 8.836, 16.48], [0.326, 8.301, 8.385], [8.451, 10.192, 11.161], [5.387, 7.601, 7.994], [7.51, 8.94, 6.927], [9.571, 2.026, 14.217], [3.654, 5.292, 13.091], [2.685, 3.723, 7.728], [7.8, 0.941, 7.518], [0.017, 2.551, 10.385], [9.202, 10.196, 5.372], [7.894, 1.146, 10.692], [0.176, 9.542, 5.703], [1.142, 4.691, 12.082], [9.549, 5.746, 5.624], [2.495, 1.974, 11.323], [0.29, 8.609, 11.64], [5.148, 8.707, 5.732], [6.307, 1.23, 8.165], [0.181, 9.492, 7.317], [1.584, 7.772, 11.071], [5.421, 6.989, 12.486], [9.514, 8.425, 9.396], [4.421, 6.112, 10.336], [7.343, 5.218, 9.04], [5.132, 10.328, 5.988], [6.678, 8.308, 15.099], [1.743, 5.409, 5.788], [5.978, 4.854, 8.23], [10.409, 3.916, 11.301], [0.517, 6.892, 7.595], [3.138, 1.984, 9.788], [4.709, 5.592, 11.915], [0.481, 6.482, 6.021], [0.49, 7.967, 5.235], [2.345, 2.781, 5.303], [3.814, 0.568, 5.443], [5.204, 8.566, 10.388], [1.586, 8.193, 9.467], [9.129, 1.878, 9.98], [2.765, 4.144, 6.158], [6.256, 7.944, 6.663], [7.704, 4.138, 10.165], [4.271, 7.636, 16.687], [8.501, 5.274, 7.9], [6.477, 0.494, 16.957], [6.557, 0.323, 5.325], [7.849, 10.387, 6.256], [4.624, 8.35, 11.898], [2.988, 8.2, 11.802], [1.267, 0.123, 5.131], [0.797, 2.813, 9.012], [5.297, 0.058, 7.614], [2.272, 2.344, 8.474], [1.971, 1.234, 7.344], [5.749, 4.013, 6.839], [7.004, 6.656, 6.044], [9.264, 8.727, 11.006], [10.015, 2.263, 23.434], [0.934, 10.33, 15.968], [2.042, 4.715, 16.113], [8.695, 7.555, 18.375], [1.876, 2.32, 14.802], [3.617, 4.012, 23.861], [2.174, 7.51, 22.339], [4.765, 5.76, 23.427], [0.867, 5.793, 19.65], [9.062, 0.761, 16.39], [4.588, 2.571, 14.244], [10.013, 5.762, 23.443], [6.015, 5.761, 21.842], [6.057, 0.51, 23.808], [0.769, 2.386, 19.688], [2.022, 3.956, 20.17], [8.865, 7.513, 23.869], [2.363, 3.521, 11.921], [8.868, 0.519, 23.869], [4.818, 7.269, 19.673], [8.866, 4.011, 23.864], [4.764, 9.258, 23.433], [5.49, 9.204, 16.416], [0.764, 9.256, 21.857], [9.624, 8.416, 16.832], [8.82, 4.024, 18.135], [4.547, 2.177, 18.1], [0.808, 4.014, 23.807], [7.313, 7.529, 20.22], [4.344, 3.932, 16.223], [1.206, 7.579, 15.616], [3.292, 9.259, 22.045], [10.188, 5.891, 17.752], [8.357, 7.694, 11.858], [3.32, 7.742, 18.353], [8.544, 2.264, 22.045], [0.808, 0.512, 23.807], [7.43, 7.512, 22.336], [10.042, 4.189, 19.702], [3.616, 7.51, 23.86], [10.015, 9.262, 23.444], [6.177, 5.75, 19.743], [8.543, 9.264, 22.058], [3.289, 5.761, 22.044], [8.121, 0.576, 18.138], [0.771, 2.261, 21.852], [4.797, 4.357, 19.311], [4.432, 9.524, 18.521], [0.763, 5.765, 21.855], [3.295, 2.259, 22.05], [6.058, 4.017, 23.808], [5.864, 2.524, 19.572], [3.617, 0.508, 23.863], [5.925, 9.086, 19.712], [1.552, 0.53, 20.156], [7.211, 2.633, 18.088], [7.217, 4.002, 20.245], [7.431, 0.514, 22.341], [1.64, 2.532, 17.826], [8.542, 5.764, 22.054], [6.056, 7.507, 23.803], [3.046, 3.933, 14.487], [7.428, 4.014, 22.335], [0.415, 5.784, 15.784], [4.763, 2.261, 23.44], [9.303, 9.71, 19.134], [6.017, 2.267, 21.857], [7.587, 5.751, 18.23], [0.807, 7.513, 23.817], [6.018, 9.257, 21.85], [2.179, 4.01, 22.335], [2.18, 0.509, 22.336], [2.012, 7.608, 20.233], [9.055, 5.996, 14.813], [0.614, 9.213, 19.787], [7.878, 4.623, 12.816], [5.614, 2.208, 16.117], [7.964, 7.504, 13.818], [0.93, 4.82, 13.709], [0.545, 1.812, 16.059], [4.387, 0.147, 15.516], [2.484, 5.835, 18.397], [7.04, 8.835, 18.027], [5.178, 9.479, 12.861], [8.426, 0.399, 14.549], [4.662, 0.685, 13.617], [5.589, 4.236, 11.716], [8.655, 3.858, 14.503], [6.606, 1.032, 14.326], [9.032, 9.158, 13.996], [9.838, 3.749, 16.337], [10.024, 7.358, 19.856], [1.507, 8.773, 17.943], [3.224, 3.923, 17.86], [7.132, 3.475, 15.569], [6.79, 0.556, 19.955]]}, "structure_after_r2SCAN": {"cell_angstrom": [10.5, 10.5, 29.0], "elements": "Si O O O O O O Si O Si O O Si O Si Si O O O O O O O Si O Si Si Si O Si O O Si O Si O O O Si Si O O O O O O Si Si O O O O O O Si Si O O O O O Si Si O O O O Si O Si O Si Hf O O Hf O O Hf Hf Hf O O Hf O O Hf O O O O O O Hf Hf O O Hf O O O O O O O O Hf O O Hf O O Hf Hf O O Hf O O O O O O Hf O Hf O O O Hf O O O Hf Hf Hf Hf O O O O O Hf Hf O O Zr O Zr Zr O Zr O O O O Sn Sn O Zr O O O O O Zr O O", "tags": "111010101010111010011001010101100011111010010110000111001101001101000001211112221112221121212212111211121112221221221211222121111212212121212222111111111111111111111111", "positions_angstrom": [[7.176, 3.905, 11.663], [3.576, 1.395, 12.258], [9.98, 2.386, 18.574], [4.388, 4.452, 6.016], [1.502, 6.401, 11.343], [7.135, 4.186, 5.949], [1.066, 1.719, 11.338], [8.097, 5.47, 6.324], [7.285, 2.252, 11.894], [2.338, 1.19, 5.76], [6.589, 1.21, 9.738], [5.652, 2.505, 7.393], [5.53, 7.306, 9.561], [7.024, 6.66, 9.742], [1.062, 9.2, 16.251], [0.326, 8.301, 8.385], [8.492, 10.3, 11.123], [5.387, 7.601, 7.994], [7.51, 8.94, 6.927], [10.058, 2.439, 14.022], [3.697, 5.585, 13.053], [2.685, 3.723, 7.728], [7.8, 0.941, 7.518], [0.099, 2.701, 10.448], [9.202, 10.196, 5.372], [7.896, 1.252, 10.706], [0.176, 9.542, 5.703], [1.273, 4.924, 11.998], [9.549, 5.746, 5.624], [2.622, 2.223, 11.322], [0.407, 8.843, 11.575], [5.148, 8.707, 5.732], [6.307, 1.23, 8.165], [0.181, 9.492, 7.317], [1.701, 8.008, 11.007], [5.427, 7.279, 12.445], [9.54, 8.439, 9.419], [4.474, 6.268, 10.323], [7.336, 5.244, 9.026], [5.132, 10.328, 5.988], [7.106, 8.737, 15.006], [1.743, 5.409, 5.788], [5.978, 4.854, 8.23], [10.539, 4.153, 11.213], [0.517, 6.892, 7.595], [3.181, 2.035, 9.77], [4.793, 5.87, 11.905], [0.481, 6.482, 6.021], [0.49, 7.967, 5.235], [2.345, 2.781, 5.303], [3.814, 0.568, 5.443], [5.352, 8.73, 10.305], [1.637, 8.309, 9.391], [9.177, 2.041, 10.164], [2.765, 4.144, 6.158], [6.256, 7.944, 6.663], [7.66, 4.145, 10.14], [4.71, 8.056, 16.497], [8.501, 5.274, 7.9], [6.83, 0.911, 16.959], [6.557, 0.323, 5.325], [7.849, 10.387, 6.256], [4.739, 8.643, 11.813], [3.098, 8.523, 11.683], [1.267, 0.123, 5.131], [0.798, 2.785, 9.012], [5.297, 0.058, 7.614], [2.272, 2.344, 8.474], [1.971, 1.234, 7.344], [5.749, 4.013, 6.839], [7.004, 6.656, 6.044], [9.356, 8.87, 10.999], [10.478, 2.703, 23.244], [1.324, 10.711, 15.785], [2.489, 5.047, 15.981], [9.164, 7.977, 18.204], [2.318, 2.669, 14.638], [4.08, 4.452, 23.671], [2.638, 7.95, 22.149], [5.229, 6.2, 23.237], [1.329, 6.224, 19.454], [9.464, 1.217, 16.24], [5.104, 2.91, 14.134], [10.476, 6.202, 23.253], [6.478, 6.201, 21.652], [6.52, 0.95, 23.618], [1.208, 2.801, 19.516], [2.503, 4.362, 19.965], [9.329, 7.953, 23.679], [2.51, 3.824, 11.746], [9.332, 0.959, 23.679], [5.296, 7.683, 19.454], [9.33, 4.451, 23.674], [5.227, 9.697, 23.243], [5.882, 9.663, 16.268], [1.228, 9.695, 21.667], [10.004, 8.787, 16.565], [9.257, 4.425, 18.001], [4.933, 2.573, 18.076], [1.271, 4.454, 23.617], [7.786, 7.96, 20.041], [4.838, 4.289, 16.142], [1.593, 7.936, 15.383], [3.756, 9.699, 21.855], [10.666, 6.315, 17.601], [8.526, 7.88, 11.977], [3.772, 8.149, 18.156], [9.007, 2.703, 21.855], [1.272, 0.952, 23.617], [7.893, 7.952, 22.146], [10.526, 4.615, 19.531], [4.08, 7.95, 23.67], [10.479, 9.701, 23.254], [6.652, 6.181, 19.556], [9.006, 9.704, 21.868], [3.752, 6.2, 21.854], [8.565, 0.978, 17.992], [1.235, 2.701, 21.662], [5.284, 4.793, 19.142], [4.853, 9.937, 18.366], [1.226, 6.205, 21.665], [3.759, 2.699, 21.86], [6.521, 4.457, 23.618], [6.322, 2.949, 19.425], [4.081, 0.948, 23.674], [6.373, 9.506, 19.523], [2.021, 0.952, 19.979], [7.623, 3.073, 17.909], [7.713, 4.441, 20.059], [7.894, 0.953, 22.151], [2.064, 2.902, 17.67], [9.005, 6.203, 21.864], [6.52, 7.947, 23.613], [3.555, 4.195, 14.46], [7.891, 4.453, 22.145], [0.864, 6.115, 15.646], [5.227, 2.7, 23.25], [9.804, 10.095, 18.884], [6.481, 2.707, 21.667], [8.062, 6.175, 18.05], [1.27, 7.952, 23.627], [6.481, 9.696, 21.66], [2.642, 4.45, 22.145], [2.644, 0.949, 22.146], [2.488, 8.056, 20.04], [9.428, 6.352, 14.822], [1.103, 9.636, 19.59], [8.129, 4.667, 12.689], [6.14, 2.606, 16.005], [8.567, 8.027, 13.963], [0.902, 5.061, 13.606], [0.98, 2.196, 15.907], [4.685, 0.52, 15.418], [2.958, 6.246, 18.225], [7.499, 9.25, 17.869], [5.35, 9.816, 12.695], [8.862, 0.907, 14.372], [5.006, 1.019, 13.524], [5.697, 4.52, 11.836], [9.185, 4.299, 14.285], [6.944, 1.146, 14.376], [9.576, 9.701, 13.867], [10.299, 4.105, 16.245], [10.5, 7.791, 19.684], [1.908, 9.116, 17.715], [3.673, 4.288, 17.777], [7.681, 3.692, 15.365], [7.287, 0.976, 19.82]]}, "run_times": ["melt and quench of 2 cells with the learned potential PET-MAD, 64 runs (168 atoms): 4,384 to 7,392 s each on 4 vCPUs (AMD EPYC).", "r²SCAN relaxation, 128 runs (168 atoms): 112 to 1,447 s each on 16 vCPUs (AMD EPYC, Intel Xeon).", "HSE06 single point, 4 runs (168 atoms): 461 to 690 s each on 16 vCPUs (AMD EPYC, Intel Xeon)."]}